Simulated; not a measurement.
{"formula": "BaTiSeS2", "space_group": "C222_1", "property": "surface energy and work function", "of": {"face": "(1 3 0)", "termination": "Se (out of SeS), with S (out of SeS) at 0.17 Å and Ba2Ti2S2 at 1.81 Å beneath it as cut"}, "method": {"name": "r²SCAN on a slab", "program": "dft", "known_error": "In our r²SCAN tests, work functions were 0.2 eV too low on average and up to 0.7 (37 faces of 16 crystals), and five elements' mean surface energies within 21% of measurement; compounds' are untested."}, "notes": ["The surface stress is rough: in our test on one face of a metal, it went from 0.8 to 1.9 N/m with the mesh and the thickness.", "The cut isn't flat, but goes round some atoms.", "The cut breaks 14.2 Ba–S (3.41 to 3.66 Å) and 8.5 Ba–Se (3.44 to 3.51 Å) bonds per nm², for the two new faces together.", "The slab is bare and stoichiometric. A learned potential (PET-OMat) chose its cut and starting positions, from which r²SCAN relaxed it, with its middle held. A reconstruction may have been missed, and no other thickness was tried."], "caution": "The crystal's structure or ground state is in some doubt; see the notes after the results.", "values": {"surface_energy_J_per_m2": 0.44, "work_function_eV": 5.07, "tensile_surface_stress_averaged_over_directions_N_per_m": 0.0, "outer_atoms_move_out_from_slab_middle_A": {"Se": 0.02}}, "structure": {"cell": {"a": 6.882, "b": 12.017, "c": 5.902}, "sites": [["Ba", "4b", 0, 0.1681, 0.25], ["Ti", "4a", 0.5408, 0, 0], ["Se", "4b", 0, 0.6745, 0.25], ["S", "8c", 0.2469, 0.4243, 0.261]], "relaxed_in": "r²SCAN", "starting_structure": "a calculated one, made by putting other elements into a structure from the Materials Project or the Crystallography Open Database and relaxing it with the learned potential PET-OMat", "slab": {"atoms": 30, "thickness_A": 10.4, "surface_cell": {"a": 5.9, "b": 11.94, "gamma": 90.0}}}, "ground_state": {"method": "r²SCAN", "program": "dft", "energy_above_hull_meV_per_atom": 9, "magnetic_order": "none"}, "notes_on_the_results": {"notes": ["The slab has a gap of 0.16 eV, at whose middle the Fermi level is taken.", "The remaining notes are on the crystal's structure and ground state.", "The ground state's bands, in r²SCAN, touch or overlap only slightly, and that functional can close a real gap."]}, "run_times": {"this_property": ["The learned potential PET-OMat, first guess at the structure, which DFT may not use (10 atoms): 9 s on 4 vCPUs (AMD EPYC).", "The learned potential PET-OMat, screening and relaxations of candidate slabs, 4 runs (at most 112 atoms): from 64 s (1 face) to 4.2 min (12 faces) on 16 vCPUs (AMD EPYC), summing to 8.2 min.", "r²SCAN relaxation in a fixed cell, 4 runs (cell with vacuum): from 70 s (30 atoms, 28 k-points, 6 steps) to 2.3 min (40 atoms, 18 k-points, 8 steps) on 16 vCPUs (AMD EPYC), summing to 6.7 min.", "r²SCAN single point, 7 runs: from 28 s (10 atoms, 950 k-points) to 81 s (30 atoms, 48 k-points, cell with vacuum) on 16 vCPUs (AMD EPYC), summing to 6.6 min.", "r²SCAN single point with band energies, 4 runs (cell with vacuum): from 82 s (30 atoms, 50 k-points, bands at 18 k-points) to 2.3 min (40 atoms, 32 k-points, bands at 17 k-points) on 16 vCPUs (AMD EPYC), summing to 7.3 min.", "Together these used 7.7 vCPU-hours.", "These runs were for 4 cuts of its faces together."]}}